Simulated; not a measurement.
{"formula": "Rb2HfBr4F2", "space_group": "C2/m", "property": "spin–orbit splittings at the band edges", "method": {"name": "r²SCAN with spin–orbit coupling", "program": "dft", "known_error": "In our tests on 11 semiconductors with no atom heavier than tellurium, r²SCAN's split-off energies were typically 5% under the measured ones (in Carrier and Wei, arXiv:cond-mat/0403409), while its gaps are usually too narrow, and its spin splittings have had only one test against measurement (Sakano et al., arXiv:1205.3005)."}, "notes": ["The bands, and so the gap, were made self-consistent with spin–orbit coupling, with no atom moved.", "The crystal has an inversion, which with time reversal keeps every level twofold, so no band's spins are split.", "Coordinates of k are in the reciprocal axes of the conventional cell.", "The remaining notes are on the crystal's structure and ground state.", "The gap of a halide in r²SCAN+rVV10 is typically 25 to 35% too narrow, by our tests."], "structure": {"cell": {"a": 11.703, "b": 7.529, "c": 5.843, "beta": 102.88}, "sites": [["Rb", "4i", 0.3283, 0, 0.6674], ["Hf", "2a", 0, 0, 0], ["Br", "8j", 0.0999, 0.2502, 0.799], ["F", "4i", 0.1366, 0, 0.267]], "relaxed_in": "r²SCAN+rVV10", "starting_structure": "a calculated one from the Alexandria database"}, "values": {"r²SCAN_gap_without_the_coupling_eV": 3.64, "r²SCAN_gap_with_the_coupling_eV": 3.62, "valence_top_at": "zone-boundary point k = (0, 0, 0.5)", "conduction_bottom_at": "Γ", "valence_spin_splitting_meV": 0, "valence_spin_splitting_coefficient_α_eV_Å": 0, "conduction_spin_splitting_meV": 0, "conduction_spin_splitting_coefficient_α_eV_Å": 0}, "ground_state": {"method": "r²SCAN+rVV10", "program": "dft", "energy_above_hull_meV_per_atom": 52, "magnetic_order": "none"}, "notes_on_the_results": {"notes": ["Without the coupling, neither edge is a threefold level that lies clear of the other bands, so no split-off energy is given."]}, "run_times": {"this_property": ["r²SCAN single point, 2 runs (9 atoms): 6 s (45 k-points) and 19 s (180 k-points) on 4 vCPUs (Intel Xeon).", "r²SCAN single point with band energies, 2 runs (9 atoms, 45 k-points): 12 s (bands at 21 k-points) and 24 s (bands at 84 k-points) on 4 vCPUs (Intel Xeon).", "r²SCAN+SOC single point with band energies (9 atoms, 45 k-points, with a search for the band edges over many further k-points): 8 s on 16 vCPUs (Intel Xeon).", "Together these used 6.2 vCPU-minutes."]}}